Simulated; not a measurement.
{"formula": "MnRh4CuGa2", "space_group": "P4/mmm", "property": "magnetic moments under pressure", "method": {"name": "r²SCAN, from cells of slightly less and more volume with the shape and atoms relaxed, at 0 K", "program": "dft", "known_error": "In our tests of r²SCAN on three strongly magnetic metals, the net moment's fall with pressure was within 12% of the measured one in two of them, but three times too small in YFe₂, and in 29 crystals whose d ln m/d ln V was 1 or more, another meta-GGA found no magnetic order in half, and typically differed by a factor of two in the rest."}, "notes": ["The remaining notes are on the crystal's structure and ground state.", "r²SCAN can give a metal moments that are too large, or that the real one lacks, and can choose the wrong order."], "structure": {"cell": {"a": 4.225, "c": 5.976}, "sites": [["Mn", "1a", 0, 0, 0], ["Rh", "4i", 0, 0.5, 0.2522], ["Cu", "1d", 0.5, 0.5, 0.5], ["Ga", "1b", 0, 0, 0.5], ["Ga", "1c", 0.5, 0.5, 0]], "relaxed_in": "r²SCAN", "starting_structure": "a calculated one from the Open Quantum Materials Database"}, "values": {"log_moment_slope_with_log_volume": 0.54, "hydrostatic_bulk_modulus_GPa": 206}, "ground_state": {"method": "r²SCAN", "program": "dft", "energy_above_hull_meV_per_atom": 0, "magnetic_order": "antiferromagnetic"}, "notes_on_the_results": {"notes": ["With 2% less and more volume (steps of 0.02 in ln V), and the shape and atoms relaxed, in the same magnetic order, the pressure changes by +4.33 and −3.92 GPa, which is a bulk modulus of 206 GPa. Each 1% of volume changes a by 0.34% and c by 0.33%.", "The integral of the spin density's size, which is 0.58 μB per atom, changes by −1.09% when squeezed and by +1.07% when stretched, so d ln m/d ln V is 0.54."]}, "run_times": {"this_property": ["r²SCAN relaxation in a fixed cell, 8 runs (16 atoms, 432 k-points, spin-polarised): from 30 s (1 step) to 57 s (3 steps) on 16 vCPUs (AMD EPYC), summing to 5.7 min."]}}